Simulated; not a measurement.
{"series": "Loss of X from SeMeX as a radical, in the gas", "what_changes": "the ligand X", "about": "These values are gathered from the members' own records, and the series may have further members that aren't given here. A pair of members is compared in the methods that have both. The methods disagree on it if two put it in opposite orders, each by more than any stated margin, and it's otherwise too close to tell if one is within that margin. Signs are counted likewise. A percentage is null where the mean size is within the margin. Agreement between methods doesn't show that they're right.", "quantities": [{"quantity": "the reaction's enthalpy at 298 K, in kJ/mol", "methods_and_checks": ["Single points, in Gaussian bases, on PBE0-D3(BJ) structures, with shared vibrational and spin–orbit terms. CCSD(T) is in a triple-zeta basis, with MP2's correction to quadruple zeta. A member may never have been made. The check that follows covers only the members that are marked as within it. On 36 measured main-group bond enthalpies (nearly all to H, halogens or alkyls, and none of them to Ga or In), ωB97M-V is off by a mean of 10 kJ/mol (3.1%), and passes the marks that were set beforehand."], "members": [{"member": "SeHMe (X = H)", "note": "It's within the check.", "ωB97M-V": 309.3, "PBE0-D3(BJ)": 305.6, "r²SCAN-D4": 308.7, "ωB97M(2)": 315.5, "CCSD(T)": 315.8}, {"member": "SeMe2 (X = Me)", "note": "It's within the check.", "ωB97M-V": 257.3, "PBE0-D3(BJ)": 257.8, "r²SCAN-D4": 241.9, "ωB97M(2)": 266.2, "CCSD(T)": 259.5}, {"member": "SeMeEt (X = Et)", "note": "It's within the check.", "ωB97M-V": 250.8, "PBE0-D3(BJ)": 249.5, "r²SCAN-D4": 234.3, "ωB97M(2)": 262.3, "CCSD(T)": 257.8}, {"member": "SeMe(nPr) (X = nPr, propyl)", "note": "It's within the check.", "ωB97M-V": 252.8, "PBE0-D3(BJ)": 251.8, "r²SCAN-D4": 236.1, "ωB97M(2)": 264.2, "CCSD(T)": 260.0}, {"member": "SeMe(iPr) (X = iPr, isopropyl)", "note": "It's within the check.", "ωB97M-V": 244.6, "PBE0-D3(BJ)": 240.6, "r²SCAN-D4": 226.6, "ωB97M(2)": 258.6, "CCSD(T)": 255.6}, {"member": "SeMe(iBu) (X = iBu, isobutyl)", "note": "It's within the check.", "ωB97M-V": 255.4, "PBE0-D3(BJ)": 254.0, "r²SCAN-D4": 238.5, "ωB97M(2)": 266.7, "CCSD(T)": 262.4}, {"member": "SeMe(tBu) (X = tBu, tert-butyl)", "note": "It's within the check.", "ωB97M-V": 239.4, "PBE0-D3(BJ)": 231.6, "r²SCAN-D4": 218.5, "ωB97M(2)": 254.9, "CCSD(T)": 252.9}, {"member": "SeMe(CF3) (X = CF3, trifluoromethyl)", "note": "It's within the check.", "ωB97M-V": 271.4, "PBE0-D3(BJ)": 258.6, "r²SCAN-D4": 254.7, "ωB97M(2)": 275.5, "CCSD(T)": 271.2}, {"member": "SeMe(vinyl) (X = vinyl, vinyl)", "ωB97M-V": 302.9, "PBE0-D3(BJ)": 306.1, "r²SCAN-D4": 293.8, "ωB97M(2)": 314.0, "CCSD(T)": 307.7}, {"member": "SeMePh (X = Ph)", "ωB97M-V": 306.3, "PBE0-D3(BJ)": 306.6, "r²SCAN-D4": 292.5, "ωB97M(2)": 318.3, "CCSD(T)": 311.6}, {"member": "SeMe(SiH3) (X = SiH3, silyl)", "note": "It's within the check.", "ωB97M-V": 304.4, "PBE0-D3(BJ)": 300.5, "r²SCAN-D4": 292.9, "ωB97M(2)": 311.2, "CCSD(T)": 306.1}, {"member": "SeMe(SiMe3) (X = SiMe3, trimethylsilyl)", "note": "It's within the check.", "ωB97M-V": 330.8, "PBE0-D3(BJ)": 321.9, "r²SCAN-D4": 314.7, "ωB97M(2)": 336.7, "CCSD(T)": 332.5}, {"member": "SeMeF (X = F)", "note": "It's within the check.", "ωB97M-V": 336.8, "PBE0-D3(BJ)": 329.5, "r²SCAN-D4": 335.9, "ωB97M(2)": 338.2, "CCSD(T)": 329.1}, {"member": "SeMeCl (X = Cl)", "note": "It's within the check.", "ωB97M-V": 257.0, "PBE0-D3(BJ)": 261.4, "r²SCAN-D4": 259.6, "ωB97M(2)": 257.8, "CCSD(T)": 249.8}, {"member": "SeMeBr (X = Br)", "note": "It's within the check.", "ωB97M-V": 203.1, "PBE0-D3(BJ)": 218.3, "r²SCAN-D4": 217.1, "ωB97M(2)": 214.7, "CCSD(T)": 209.9}, {"member": "SeMeI (X = I)", "note": "It's within the check. SeMe has a degenerate ground state, whose spin–orbit lowering (about 10 kJ/mol to first order) is treated only roughly, and may be missed in part or wholly. Every method shares that error.", "ωB97M-V": 158.3, "PBE0-D3(BJ)": 177.0, "r²SCAN-D4": 172.1, "ωB97M(2)": 173.5, "CCSD(T)": 170.5}, {"member": "SeMe(NCO) (X = NCO, isocyanato)", "ωB97M-V": 249.9, "PBE0-D3(BJ)": 257.1, "r²SCAN-D4": 246.6, "ωB97M(2)": 261.3, "CCSD(T)": 251.2}, {"member": "SeMe(NH2) (X = NH2, amido)", "ωB97M-V": 237.5, "PBE0-D3(BJ)": 236.6, "r²SCAN-D4": 225.6, "ωB97M(2)": 246.2, "CCSD(T)": 237.2}, {"member": "SeMe(NHMe) (X = NHMe, methylamido)", "ωB97M-V": 215.8, "PBE0-D3(BJ)": 213.8, "r²SCAN-D4": 201.2, "ωB97M(2)": 227.4, "CCSD(T)": 220.7}, {"member": "SeMe(NHtBu) (X = NHtBu, tert-butylamido)", "ωB97M-V": 222.3, "PBE0-D3(BJ)": 220.0, "r²SCAN-D4": 207.9, "ωB97M(2)": 234.3, "CCSD(T)": 228.4}, {"member": "SeMe(NMe2) (X = NMe2, dimethylamido)", "ωB97M-V": 196.4, "PBE0-D3(BJ)": 192.8, "r²SCAN-D4": 179.8, "ωB97M(2)": 210.4, "CCSD(T)": 205.6}, {"member": "SeMe(NEtMe) (X = NEtMe, ethylmethylamido)", "ωB97M-V": 194.6, "PBE0-D3(BJ)": 191.6, "r²SCAN-D4": 178.2, "ωB97M(2)": 209.0, "CCSD(T)": 204.9}, {"member": "SeMe(NEt2) (X = NEt2, diethylamido)", "ωB97M-V": 191.9, "PBE0-D3(BJ)": 189.2, "r²SCAN-D4": 175.3, "ωB97M(2)": 206.5, "CCSD(T)": 203.0}, {"member": "SeMe(NiPr2) (X = NiPr2, diisopropylamido)", "ωB97M-V": 190.4, "PBE0-D3(BJ)": 187.5, "r²SCAN-D4": 171.1, "ωB97M(2)": 202.5, "CCSD(T)": 197.7}, {"member": "SeMe(hmds) (X = hmds, bis(trimethylsilyl)amido)", "ωB97M-V": 257.4, "PBE0-D3(BJ)": 254.0, "r²SCAN-D4": 237.4, "ωB97M(2)": 271.0, "CCSD(T)": 266.6}, {"member": "SeMe(OH) (X = OH, hydroxo)", "ωB97M-V": 263.2, "PBE0-D3(BJ)": 260.0, "r²SCAN-D4": 258.0, "ωB97M(2)": 271.6, "CCSD(T)": 263.0}, {"member": "SeMe(OMe) (X = OMe, methoxo)", "ωB97M-V": 213.0, "PBE0-D3(BJ)": 206.3, "r²SCAN-D4": 201.5, "ωB97M(2)": 226.5, "CCSD(T)": 223.1}, {"member": "SeMe(OEt) (X = OEt, ethoxo)", "ωB97M-V": 214.2, "PBE0-D3(BJ)": 207.2, "r²SCAN-D4": 202.6, "ωB97M(2)": 229.0, "CCSD(T)": 226.2}, {"member": "SeMe(OiPr) (X = OiPr, isopropoxo)", "ωB97M-V": 222.6, "PBE0-D3(BJ)": 215.9, "r²SCAN-D4": 210.8, "ωB97M(2)": 236.2, "CCSD(T)": 232.3}, {"member": "SeMe(OtBu) (X = OtBu, tert-butoxo)", "ωB97M-V": 221.2, "PBE0-D3(BJ)": 214.7, "r²SCAN-D4": 209.5, "ωB97M(2)": 234.5, "CCSD(T)": 231.1}, {"member": "SeMe(OSiMe3) (X = OSiMe3, trimethylsiloxo)", "ωB97M-V": 269.8, "PBE0-D3(BJ)": 263.5, "r²SCAN-D4": 255.4, "ωB97M(2)": 282.0, "CCSD(T)": 277.8}, {"member": "SeMe(SH) (X = SH, sulfanyl)", "ωB97M-V": 234.5, "PBE0-D3(BJ)": 241.4, "r²SCAN-D4": 235.8, "ωB97M(2)": 240.0, "CCSD(T)": 232.6}, {"member": "SeMe(SMe) (X = SMe, methanethiolato)", "ωB97M-V": 227.8, "PBE0-D3(BJ)": 233.8, "r²SCAN-D4": 228.7, "ωB97M(2)": 235.9, "CCSD(T)": 230.3}], "agreement": {"margin": 4.0, "all methods": {"on_each_member's_sign": {"agree": 33, "disagree": 0}, "on_each_pair's_order": {"agree": 442, "disagree": 27, "too_close_to_tell": 59}}, "PBE0-D3(BJ) against ωB97M-V": {"on_each_member's_sign": {"agree": 33, "disagree": 0}, "on_each_pair's_order": {"agree": 474, "disagree": 4, "too_close_to_tell": 50}, "mean_difference": -1.42, "mean_absolute_difference_as_percent_of_the_mean_size": 2.1, "mean_absolute_difference_in_changes_between_members_as_percent_of_their_mean_size": 14.3}, "r²SCAN-D4 against ωB97M-V": {"on_each_member's_sign": {"agree": 33, "disagree": 0}, "on_each_pair's_order": {"agree": 473, "disagree": 14, "too_close_to_tell": 41}, "mean_difference": -10.3, "mean_absolute_difference_as_percent_of_the_mean_size": 5.0, "mean_absolute_difference_in_changes_between_members_as_percent_of_their_mean_size": 19.7}, "ωB97M(2) against ωB97M-V": {"on_each_member's_sign": {"agree": 33, "disagree": 0}, "on_each_pair's_order": {"agree": 483, "disagree": 2, "too_close_to_tell": 43}, "mean_difference": 10.6, "mean_absolute_difference_as_percent_of_the_mean_size": 4.3, "mean_absolute_difference_in_changes_between_members_as_percent_of_their_mean_size": 8.9}, "CCSD(T) against ωB97M-V": {"on_each_member's_sign": {"agree": 33, "disagree": 0}, "on_each_pair's_order": {"agree": 477, "disagree": 4, "too_close_to_tell": 47}, "mean_difference": 5.48, "mean_absolute_difference_as_percent_of_the_mean_size": 2.7, "mean_absolute_difference_in_changes_between_members_as_percent_of_their_mean_size": 12.3}}}, {"quantity": "the length of the bond that breaks, in Å", "methods_and_checks": ["Relaxed in PBE0-D3(BJ), in the DFT code. On 33 measured gas-phase bond lengths, PBE0-D3(BJ) is off by a mean of 0.009 Å (0.5%), and passes the marks that were set beforehand."], "members": [{"member": "SeHMe (X = H)", "PBE0-D3(BJ)": 1.466}, {"member": "SeMe2 (X = Me)", "PBE0-D3(BJ)": 1.94}, {"member": "SeMeEt (X = Et)", "PBE0-D3(BJ)": 1.951}, {"member": "SeMe(nPr) (X = nPr, propyl)", "PBE0-D3(BJ)": 1.953}, {"member": "SeMe(iPr) (X = iPr, isopropyl)", "PBE0-D3(BJ)": 1.964}, {"member": "SeMe(iBu) (X = iBu, isobutyl)", "PBE0-D3(BJ)": 1.95}, {"member": "SeMe(tBu) (X = tBu, tert-butyl)", "PBE0-D3(BJ)": 1.982}, {"member": "SeMe(CF3) (X = CF3, trifluoromethyl)", "PBE0-D3(BJ)": 1.949}, {"member": "SeMe(vinyl) (X = vinyl, vinyl)", "PBE0-D3(BJ)": 1.881}, {"member": "SeMePh (X = Ph)", "PBE0-D3(BJ)": 1.901}, {"member": "SeMe(SiH3) (X = SiH3, silyl)", "PBE0-D3(BJ)": 2.265}, {"member": "SeMe(SiMe3) (X = SiMe3, trimethylsilyl)", "PBE0-D3(BJ)": 2.287}, {"member": "SeMeF (X = F)", "PBE0-D3(BJ)": 1.761}, {"member": "SeMeCl (X = Cl)", "PBE0-D3(BJ)": 2.163}, {"member": "SeMeBr (X = Br)", "PBE0-D3(BJ)": 2.313}, {"member": "SeMeI (X = I)", "PBE0-D3(BJ)": 2.504}, {"member": "SeMe(NCO) (X = NCO, isocyanato)", "PBE0-D3(BJ)": 1.837}, {"member": "SeMe(NH2) (X = NH2, amido)", "PBE0-D3(BJ)": 1.855}, {"member": "SeMe(NHMe) (X = NHMe, methylamido)", "PBE0-D3(BJ)": 1.833}, {"member": "SeMe(NHtBu) (X = NHtBu, tert-butylamido)", "PBE0-D3(BJ)": 1.851}, {"member": "SeMe(NMe2) (X = NMe2, dimethylamido)", "PBE0-D3(BJ)": 1.839}, {"member": "SeMe(NEtMe) (X = NEtMe, ethylmethylamido)", "PBE0-D3(BJ)": 1.843}, {"member": "SeMe(NEt2) (X = NEt2, diethylamido)", "PBE0-D3(BJ)": 1.847}, {"member": "SeMe(NiPr2) (X = NiPr2, diisopropylamido)", "PBE0-D3(BJ)": 1.84}, {"member": "SeMe(hmds) (X = hmds, bis(trimethylsilyl)amido)", "PBE0-D3(BJ)": 1.864}, {"member": "SeMe(OH) (X = OH, hydroxo)", "PBE0-D3(BJ)": 1.804}, {"member": "SeMe(OMe) (X = OMe, methoxo)", "PBE0-D3(BJ)": 1.797}, {"member": "SeMe(OEt) (X = OEt, ethoxo)", "PBE0-D3(BJ)": 1.796}, {"member": "SeMe(OiPr) (X = OiPr, isopropoxo)", "PBE0-D3(BJ)": 1.795}, {"member": "SeMe(OtBu) (X = OtBu, tert-butoxo)", "PBE0-D3(BJ)": 1.798}, {"member": "SeMe(OSiMe3) (X = OSiMe3, trimethylsiloxo)", "PBE0-D3(BJ)": 1.797}, {"member": "SeMe(SH) (X = SH, sulfanyl)", "PBE0-D3(BJ)": 2.184}, {"member": "SeMe(SMe) (X = SMe, methanethiolato)", "PBE0-D3(BJ)": 2.173}]}]}